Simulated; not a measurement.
{"formula": "TaPd5As", "space_group": "P4/mmm", "property": "optical response and colour of a metal", "method": {"name": "r²SCAN", "program": "dft", "known_error": "In our tests on 21 metals, its reflectance near 633 nm missed the measured one by 4 percentage points in the median, but by 19 to 28 in copper, TiN and AuAl₂, and in an earlier test by 38 in VN."}, "notes": ["The spectrum is that of independent particles, without local fields or spin–orbit coupling. The free electrons' damping isn't calculated, but taken as 0.1 eV. The transitions between bands are smeared by 0.1 eV, and their lifetimes, which would smooth peaks and dips, are left out.", "A reflectance is a flat surface's at normal incidence, and the colour is that of its mirror reflection in daylight. They and ε are means over polarisations. The film is free-standing and has that mean ε, and the sunlight is AM1.5G. The sphere is far smaller than the wavelength, and a value for a range is a mean over photon energy.", "The lowest plasmon is taken as the first energy at which ε₁ rises through zero with an ε₂ under 2, or under 5 if that zero is sharp. The strongest peak of energy loss can lie far higher. Over 8 eV ε₁ often grazes zero, so the plasmon can be many eV wide, and another zero could have counted. Its energy hasn't been tested against measurement."], "values": {"unscreened_plasma_energy_of_free_electrons_eV": 2.69, "polarisation_of_plasmon_and_onset": "none, as they are those of the mean ε", "lowest_plasmon_eV": 21.26, "interband_onset_eV": null, "reflectance_percent": {"450 nm": 55, "550 nm": 55, "633 nm": 60, "650 nm": 60}, "permittivity_at_633_nm": {"ε1": 5.1, "ε2": 34}, "interband_ε2": {"0.5 eV": 60, "0.75 eV": 37, "1 eV": 25, "1.25 eV": 25, "1.5 eV": 26, "2 eV": 33, "3 eV": 19, "5 eV": 8.8}, "colour_CIELAB": {"L*": 80, "a*": 3, "b*": 1, "C*": 3}, "sunlight_absorbed_by_an_opaque_piece_percent": 44, "daylight_through_a_10_nm_film_percent": 17, "width_of_hyperbolic_range_eV": 0.0, "absorption_of_a_small_sphere_in_water_um2_per_um3": {"400 to 700 nm": 11, "700 to 1350 nm": 3.4}, "mean_interband_ε2_from_800_to_2500_nm": 32}, "structure": {"cell": {"a": 3.996, "c": 7}, "sites": [["Ta", "1a", 0, 0, 0], ["Pd", "1c", 0.5, 0.5, 0], ["Pd", "4i", 0, 0.5, 0.2735], ["As", "1d", 0.5, 0.5, 0.5]], "relaxed_in": "r²SCAN", "starting_structure": "a calculated one from the Alexandria database"}, "ground_state": {"method": "r²SCAN", "program": "dft", "energy_above_hull_meV_per_atom": 46, "magnetic_order": "none"}, "notes_on_the_results": {"notes": ["The free electrons' plasma energy is 2.69 eV (2.6 across c and 2.8 along c). The mean ε₁ first rises through zero at 0.31 eV, but with an ε₂ of 81 that is too damped to count as a plasmon. The lowest zero that is sharp, or has little loss, is the plasmon at 21.26 eV.", "Up to 8 eV, the mean ε₂ of the transitions between bands has local peaks of 35 at 1.8 eV and 5.6 at 6.9 eV. It is already over 1 at 0.3 eV, the lowest energy that is looked at, so no onset is given. A clear window, in which it stays under 1 just above the plasmon, is looked for only where the plasmon lies under 5 eV.", "At 633 nm, depending on the polarisation, it reflects 58% across c and 64% along c, a contrast of 6 points.", "The absorption of a small sphere of it in water has no strong, clear peak between 0.5 and 5 eV, but rises to 60 μm² per μm³ by 5 eV. The sphere's plasmon needs ε₁ near −3.5 and a small ε₂.", "From 2.78 eV to 3.39 eV, ε₁ is negative for one polarisation and positive for another, and that is the widest of several such stretches. But to count as hyperbolic it has to be larger in size than ε₂ in both, and no such range is 0.05 eV wide. Within that stretch it comes nearest at 3.24 eV, where ε is 2.4 + 18i across c and −5.6 + 15i along c."]}, "run_times": {"this_property": ["r²SCAN single point with independent-particle optics (7 atoms, 512 k-points, 125 bands, k·p interpolation between the k-points): 56 s on 4 vCPUs (AMD EPYC)."]}}